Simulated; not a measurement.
{"material": "amorphous Y₀.₇La₀.₃O₀.₉₁N₀.₃₉ on GaN", "family": "amorphous insulators on GaN and silicon carbide", "design": {"channel": "GaN", "host": "Y", "guest": "La", "share": 0.3, "nitrogen": 0.3}, "what": "one periodic stack of partly crystallised Y₀.₇La₀.₃O₀.₉₁N₀.₃₉ and GaN(0001), with two interfaces", "formula": "Ga120La13Y30H18N139O45", "method": "Quenched from the melt with the learned potential PET-MAD, and partly relaxed in r²SCAN with the channel's inner planes held. The barriers use this stack's line-up, HSE06 edges for the channel, and dielectric-dependent PBE0 edges for the vibrating glass. The channel is two mirrored halves, whose backs are capped with hydrogen and face each other across a gap.", "check_against_measurements": {"summary": "Barriers for holes were compared with 18 photoemission values from three groups, mostly of simple oxides on GaN. A change of insulator within one group's values was 0.63 eV off, against 1.03 eV for predicting no change, but among the metal oxides alone it was hardly better than predicting no change. Barriers for electrons failed the same check (1.6 eV off, no better than no change), and oxynitrides, the interface's own dipole and the other properties are unchecked.", "properties": {"barrier for holes": {"bar": "missed, with an error in a change of 0.63 eV, where 0.5 was allowed and predicting no change gives 1.03", "least_change_taken_as_resolved": "0.65 eV"}}, "failed": {"barrier for electrons": "an error in a change of 1.63 eV, against a bar of 0.50 and 1.60 for predicting no change"}}, "known_limit": "Against 12 measured cases on GaN and SiC, ten of this method's conduction edges were within about 0.8 eV, as often high as low. MgO's was about 3 eV too low, and that of an oxide of Al and Ti 1.5 eV too high. So a change in the barrier for electrons between insulators was no better than predicting none.", "caveats": ["By our own rule, a cell is partly crystallised if its cations' strongest Bragg peak is over half a perfect crystal's. Glassy ones have 0.15 to 0.4 of it, and some lie between.", "The hybrid's gaps of these glasses can miss those of real films by about 2 eV either way. Silica's is 9.9 eV against a measured 8.9 (Afanas'ev and Stesmans, 2000), and MgO's barriers on GaN are 2.3 eV for holes and 0.1 for electrons, against a measured 1.2 and 2.8 (Supardan and colleagues, 2019)."], "quench_ps": 13.8, "partly_crystallised": true, "strongest_bragg_peak_of_the_cations": 0.563, "barriers_ev": {"electrons": 0.218, "holes": -0.01}, "r2scan_gap_at_one_k_point_ev": 1.594, "largest_force_left_ev_angstrom": 0.114, "structure_from_learned_potential": {"lattice_angstrom": [[9.567, 5.524, 0.0], [-9.567, 5.524, 0.0], [0.0, 0.0, 48.376]], "sites_fractional": [["Ga", 0.0145, 0.5, 0.5808], ["Ga", 0.1817, 0.8354, 0.5746], ["Ga", 0.0089, 0.9968, 0.581], ["Ga", 0.1609, 0.3227, 0.5786], ["Ga", 0.3371, 0.6875, 0.5802], ["Ga", 0.3394, 0.1661, 0.5812], ["Ga", 0.4948, 0.4981, 0.5808], ["Ga", 0.6723, 0.8287, 0.5808], ["Ga", 0.4876, 0.9792, 0.5811], ["Ga", 0.6673, 0.3298, 0.5808], ["Ga", 0.8438, 0.6572, 0.5836], ["Ga", 0.8317, 0.1633, 0.5821], ["N", 0.1684, 0.6656, 0.5637], ["N", 0.3403, 0.0055, 0.5651], ["N", 0.1724, 0.1622, 0.5662], ["N", 0.3287, 0.5047, 0.5689], ["N", 0.5131, 0.8313, 0.5649], ["N", 0.5018, 0.335, 0.5676], ["N", 0.6731, 0.6613, 0.569], ["N", 0.839, 0.9981, 0.5688], ["N", 0.6595, 0.155, 0.5689], ["N", 0.8394, 0.4924, 0.5674], ["N", 0.0058, 0.8284, 0.5677], ["N", 0.9961, 0.3253, 0.5665], ["Ga", 0.1662, 0.6652, 0.5245], ["Ga", 0.3353, 0.0021, 0.5252], ["Ga", 0.1675, 0.1655, 0.5262], ["Ga", 0.3327, 0.5014, 0.5271], ["Ga", 0.5019, 0.8333, 0.5256], ["Ga", 0.5004, 0.3335, 0.5268], ["Ga", 0.6679, 0.666, 0.5275], ["Ga", 0.8338, 0.0001, 0.5273], ["Ga", 0.6657, 0.1648, 0.5275], ["Ga", 0.8344, 0.4994, 0.5272], ["Ga", 0.9993, 0.8321, 0.5265], ["Ga", 0.9988, 0.3323, 0.5264], ["N", 0.0, 0.5, 0.5131], ["N", 0.1667, 0.8333, 0.5131], ["N", 0.0, 0.0, 0.5131], ["N", 0.1667, 0.3333, 0.5131], ["N", 0.3333, 0.6667, 0.5131], ["N", 0.3333, 0.1667, 0.5131], ["N", 0.5, 0.5, 0.5131], ["N", 0.6667, 0.8333, 0.5131], ["N", 0.5, 0.0, 0.5131], ["N", 0.6667, 0.3333, 0.5131], ["N", 0.8333, 0.6667, 0.5131], ["N", 0.8333, 0.1667, 0.5131], ["Ga", 0.0, 0.5, 0.4726], ["Ga", 0.1667, 0.8333, 0.4726], ["Ga", 0.0, 0.0, 0.4726], ["Ga", 0.1667, 0.3333, 0.4726], ["Ga", 0.3333, 0.6667, 0.4726], ["Ga", 0.3333, 0.1667, 0.4726], ["Ga", 0.5, 0.5, 0.4726], ["Ga", 0.6667, 0.8333, 0.4726], ["Ga", 0.5, 0.0, 0.4726], ["Ga", 0.6667, 0.3333, 0.4726], ["Ga", 0.8333, 0.6667, 0.4726], ["Ga", 0.8333, 0.1667, 0.4726], ["N", 0.1667, 0.6667, 0.4594], ["N", 0.3333, 1.0, 0.4594], ["N", 0.1667, 0.1667, 0.4594], ["N", 0.3333, 0.5, 0.4594], ["N", 0.5, 0.8333, 0.4594], ["N", 0.5, 0.3333, 0.4594], ["N", 0.6667, 0.6667, 0.4594], ["N", 0.8333, 1.0, 0.4594], ["N", 0.6667, 0.1667, 0.4594], ["N", 0.8333, 0.5, 0.4594], ["N", 0.0, 0.8333, 0.4594], ["N", 1.0, 0.3333, 0.4594], ["Ga", 0.1667, 0.6667, 0.4189], ["Ga", 0.3333, 1.0, 0.4189], ["Ga", 0.1667, 0.1667, 0.4189], ["Ga", 0.3333, 0.5, 0.4189], ["Ga", 0.5, 0.8333, 0.4189], ["Ga", 0.5, 0.3333, 0.4189], ["Ga", 0.6667, 0.6667, 0.4189], ["Ga", 0.8333, 1.0, 0.4189], ["Ga", 0.6667, 0.1667, 0.4189], ["Ga", 0.8333, 0.5, 0.4189], ["Ga", 0.0, 0.8333, 0.4189], ["Ga", 1.0, 0.3333, 0.4189], ["N", 0.0, 0.5, 0.4057], ["N", 0.1667, 0.8333, 0.4057], ["N", 0.0, 0.0, 0.4057], ["N", 0.1667, 0.3333, 0.4057], ["N", 0.3333, 0.6667, 0.4057], ["N", 0.3333, 0.1667, 0.4057], ["N", 0.5, 0.5, 0.4057], ["N", 0.6667, 0.8333, 0.4057], ["N", 0.5, 0.0, 0.4057], ["N", 0.6667, 0.3333, 0.4057], ["N", 0.8333, 0.6667, 0.4057], ["N", 0.8333, 0.1667, 0.4057], ["Ga", 0.0, 0.5, 0.3652], ["Ga", 0.1667, 0.8333, 0.3652], ["Ga", 0.0, 0.0, 0.3652], ["Ga", 0.1667, 0.3333, 0.3652], ["Ga", 0.3333, 0.6667, 0.3652], ["Ga", 0.3333, 0.1667, 0.3652], ["Ga", 0.5, 0.5, 0.3652], ["Ga", 0.6667, 0.8333, 0.3652], ["Ga", 0.5, 0.0, 0.3652], ["Ga", 0.6667, 0.3333, 0.3652], ["Ga", 0.8333, 0.6667, 0.3652], ["Ga", 0.8333, 0.1667, 0.3652], ["N", 0.1667, 0.6667, 0.352], ["N", 0.3333, 1.0, 0.352], ["N", 0.1667, 0.1667, 0.352], ["N", 0.3333, 0.5, 0.352], ["N", 0.5, 0.8333, 0.352], ["N", 0.5, 0.3333, 0.352], ["N", 0.6667, 0.6667, 0.352], ["N", 0.8333, 1.0, 0.352], ["N", 0.6667, 0.1667, 0.352], ["N", 0.8333, 0.5, 0.352], ["N", 0.0, 0.8333, 0.352], ["N", 1.0, 0.3333, 0.352], ["H", 0.3333, 1.0, 0.3309], ["H", 0.1667, 0.1667, 0.3309], ["H", 0.3333, 0.5, 0.3309], ["H", 0.5, 0.8333, 0.3309], ["H", 0.6667, 0.6667, 0.3309], ["H", 0.6667, 0.1667, 0.3309], ["H", 0.8333, 0.5, 0.3309], ["H", 0.0, 0.8333, 0.3309], ["H", 1.0, 0.3333, 0.3309], ["Ga", 0.0056, 0.5198, 0.9963], ["Ga", 0.164, 0.8305, 0.0051], ["Ga", 0.0077, 0.9977, 0.996], ["Ga", 0.1573, 0.3323, 0.9981], ["Ga", 0.3398, 0.6687, 0.9992], ["Ga", 0.3334, 0.1734, 0.9991], ["Ga", 0.4999, 0.502, 0.0069], ["Ga", 0.6672, 0.844, 0.9983], ["Ga", 0.4842, 0.9941, 0.997], ["Ga", 0.6734, 0.335, 0.0001], ["Ga", 0.8271, 0.6668, 0.9979], ["Ga", 0.8348, 0.1701, 0.006], ["N", 0.1753, 0.6694, 0.0142], ["N", 0.3273, 0.005, 0.014], ["N", 0.1651, 0.1685, 0.0125], ["N", 0.3295, 0.497, 0.0132], ["N", 0.5006, 0.8382, 0.0129], ["N", 0.505, 0.3359, 0.0133], ["N", 0.6648, 0.6743, 0.0129], ["N", 0.8411, 0.0036, 0.0122], ["N", 0.6599, 0.1603, 0.0125], ["N", 0.8339, 0.5052, 0.0127], ["N", 0.9941, 0.8282, 0.0134], ["N", 0.996, 0.3445, 0.013], ["Ga", 0.1675, 0.6657, 0.0543], ["Ga", 0.3337, 0.0014, 0.0542], ["Ga", 0.166, 0.1664, 0.0527], ["Ga", 0.3309, 0.4995, 0.0541], ["Ga", 0.5001, 0.8342, 0.0531], ["Ga", 0.5005, 0.3319, 0.0543], ["Ga", 0.6686, 0.6695, 0.054], ["Ga", 0.835, 0.9991, 0.0535], ["Ga", 0.6642, 0.1652, 0.0537], ["Ga", 0.8345, 0.5013, 0.053], ["Ga", 0.9983, 0.833, 0.0538], ["Ga", 0.0011, 0.3367, 0.0537], ["N", 0.0, 0.5, 0.0669], ["N", 0.1667, 0.8333, 0.0669], ["N", 0.0, 0.0, 0.0669], ["N", 0.1667, 0.3333, 0.0669], ["N", 0.3333, 0.6667, 0.0669], ["N", 0.3333, 0.1667, 0.0669], ["N", 0.5, 0.5, 0.0669], ["N", 0.6667, 0.8333, 0.0669], ["N", 0.5, 0.0, 0.0669], ["N", 0.6667, 0.3333, 0.0669], ["N", 0.8333, 0.6667, 0.0669], ["N", 0.8333, 0.1667, 0.0669], ["Ga", 0.0, 0.5, 0.1074], ["Ga", 0.1667, 0.8333, 0.1074], ["Ga", 0.0, 0.0, 0.1074], ["Ga", 0.1667, 0.3333, 0.1074], ["Ga", 0.3333, 0.6667, 0.1074], ["Ga", 0.3333, 0.1667, 0.1074], ["Ga", 0.5, 0.5, 0.1074], ["Ga", 0.6667, 0.8333, 0.1074], ["Ga", 0.5, 0.0, 0.1074], ["Ga", 0.6667, 0.3333, 0.1074], ["Ga", 0.8333, 0.6667, 0.1074], ["Ga", 0.8333, 0.1667, 0.1074], ["N", 0.1667, 0.6667, 0.1206], ["N", 0.3333, 1.0, 0.1206], ["N", 0.1667, 0.1667, 0.1206], ["N", 0.3333, 0.5, 0.1206], ["N", 0.5, 0.8333, 0.1206], ["N", 0.5, 0.3333, 0.1206], ["N", 0.6667, 0.6667, 0.1206], ["N", 0.8333, 1.0, 0.1206], ["N", 0.6667, 0.1667, 0.1206], ["N", 0.8333, 0.5, 0.1206], ["N", 0.0, 0.8333, 0.1206], ["N", 1.0, 0.3333, 0.1206], ["Ga", 0.1667, 0.6667, 0.1611], ["Ga", 0.3333, 1.0, 0.1611], ["Ga", 0.1667, 0.1667, 0.1611], ["Ga", 0.3333, 0.5, 0.1611], ["Ga", 0.5, 0.8333, 0.1611], ["Ga", 0.5, 0.3333, 0.1611], ["Ga", 0.6667, 0.6667, 0.1611], ["Ga", 0.8333, 1.0, 0.1611], ["Ga", 0.6667, 0.1667, 0.1611], ["Ga", 0.8333, 0.5, 0.1611], ["Ga", 0.0, 0.8333, 0.1611], ["Ga", 1.0, 0.3333, 0.1611], ["N", 0.0, 0.5, 0.1743], ["N", 0.1667, 0.8333, 0.1743], ["N", 0.0, 0.0, 0.1743], ["N", 0.1667, 0.3333, 0.1743], ["N", 0.3333, 0.6667, 0.1743], ["N", 0.3333, 0.1667, 0.1743], ["N", 0.5, 0.5, 0.1743], ["N", 0.6667, 0.8333, 0.1743], ["N", 0.5, 0.0, 0.1743], ["N", 0.6667, 0.3333, 0.1743], ["N", 0.8333, 0.6667, 0.1743], ["N", 0.8333, 0.1667, 0.1743], ["Ga", 0.0, 0.5, 0.2147], ["Ga", 0.1667, 0.8333, 0.2147], ["Ga", 0.0, 0.0, 0.2147], ["Ga", 0.1667, 0.3333, 0.2147], ["Ga", 0.3333, 0.6667, 0.2147], ["Ga", 0.3333, 0.1667, 0.2147], ["Ga", 0.5, 0.5, 0.2147], ["Ga", 0.6667, 0.8333, 0.2147], ["Ga", 0.5, 0.0, 0.2147], ["Ga", 0.6667, 0.3333, 0.2147], ["Ga", 0.8333, 0.6667, 0.2147], ["Ga", 0.8333, 0.1667, 0.2147], ["N", 0.1667, 0.6667, 0.228], ["N", 0.3333, 1.0, 0.228], ["N", 0.1667, 0.1667, 0.228], ["N", 0.3333, 0.5, 0.228], ["N", 0.5, 0.8333, 0.228], ["N", 0.5, 0.3333, 0.228], ["N", 0.6667, 0.6667, 0.228], ["N", 0.8333, 1.0, 0.228], ["N", 0.6667, 0.1667, 0.228], ["N", 0.8333, 0.5, 0.228], ["N", 0.0, 0.8333, 0.228], ["N", 1.0, 0.3333, 0.228], ["H", 0.3333, 1.0, 0.2491], ["H", 0.1667, 0.1667, 0.2491], ["H", 0.3333, 0.5, 0.2491], ["H", 0.5, 0.8333, 0.2491], ["H", 0.6667, 0.6667, 0.2491], ["H", 0.6667, 0.1667, 0.2491], ["H", 0.8333, 0.5, 0.2491], ["H", 0.0, 0.8333, 0.2491], ["H", 1.0, 0.3333, 0.2491], ["Y", 0.7157, 0.4509, 0.7632], ["Y", 0.8257, 0.8402, 0.9359], ["O", 0.0447, 0.6413, 0.8011], ["Y", 0.2657, 0.4959, 0.6338], ["O", 0.3606, 0.6157, 0.8022], ["O", 0.0203, 0.9918, 0.619], ["O", 0.7001, 0.9615, 0.8051], ["O", 0.7722, 0.6497, 0.9607], ["N", 0.2584, 0.7793, 0.7283], ["O", 0.6789, 0.8784, 0.9607], ["Y", 0.701, 0.2805, 0.879], ["Y", 0.8575, 0.0073, 0.642], ["O", 0.2044, 0.0215, 0.7415], ["N", 0.0138, 0.577, 0.675], ["Y", 0.0521, 0.6282, 0.8803], ["O", 0.6124, 0.7568, 0.9058], ["La", 0.4549, 0.8536, 0.7581], ["La", 0.0899, 0.7254, 0.6376], ["O", 0.3644, 0.1938, 0.6823], ["N", 0.1167, 0.4989, 0.8497], ["O", 0.5694, 0.0634, 0.9036], ["O", 0.2506, 0.3693, 0.671], ["La", 0.6106, 0.7265, 0.8056], ["O", 0.1559, 0.2908, 0.6162], ["Y", 0.6705, 0.6287, 0.6384], ["Y", 0.429, 0.4037, 0.6972], ["N", 0.2579, 0.7615, 0.9069], ["O", 0.0944, 0.166, 0.8498], ["N", 0.0792, 0.5239, 0.618], ["Y", 0.7098, 0.1136, 0.7022], ["N", 0.91, 0.4715, 0.7422], ["O", 0.952, 0.7363, 0.9095], ["Y", 0.3494, 0.003, 0.71], ["N", 0.8141, 0.1829, 0.8528], ["O", 0.5047, 0.5225, 0.8495], ["Y", 0.5003, 0.8536, 0.6481], ["O", 0.0162, 0.2868, 0.7983], ["N", 0.3654, 0.9338, 0.7953], ["Y", 0.9916, 0.3229, 0.7535], ["O", 0.8459, 0.8663, 0.8459], ["La", 0.6929, 0.9368, 0.8723], ["O", 0.8522, 0.6904, 0.7306], ["Y", 0.5812, 0.0782, 0.8189], ["O", 0.9308, 0.4181, 0.9035], ["Y", 0.8292, 0.5174, 0.9368], ["Y", 0.9309, 0.7339, 0.8226], ["La", 0.167, 0.181, 0.9356], ["O", 0.6941, 0.9307, 0.6772], ["O", 0.6382, 0.5769, 0.6834], ["Y", 0.5119, 0.1806, 0.9393], ["O", 0.9288, 0.0396, 0.9006], ["O", 0.3557, 0.6638, 0.666], ["La", 0.7184, 0.7785, 0.7178], ["O", 0.5364, 0.0518, 0.7314], ["O", 0.3656, 0.6613, 0.9616], ["Y", 0.4866, 0.8445, 0.9358], ["O", 0.4704, 0.5038, 0.6194], ["O", 0.1255, 0.8216, 0.8523], ["N", 0.5631, 0.7062, 0.7549], ["N", 0.7241, 0.2952, 0.6779], ["Y", 0.5211, 0.1954, 0.6511], ["La", 0.168, 0.5183, 0.9352], ["Y", 0.9269, 0.4083, 0.8214], ["O", 0.7309, 0.5959, 0.7983], ["Y", 0.0484, 0.9703, 0.8746], ["O", 0.6923, 0.3072, 0.7976], ["O", 0.0191, 0.0511, 0.6734], ["Y", 0.3686, 0.9659, 0.8782], ["O", 0.3625, 0.2177, 0.9615], ["La", 0.498, 0.5104, 0.8968], ["O", 0.2314, 0.0281, 0.9033], ["La", 0.1927, 0.5723, 0.7017], ["O", 0.4706, 0.8806, 0.8486], ["La", 0.2635, 0.41, 0.8329], ["N", 0.4197, 0.9715, 0.96], ["O", 0.5255, 0.4086, 0.7388], ["Y", 0.5899, 0.3946, 0.8277], ["N", 0.1224, 0.3281, 0.9608], ["Y", 0.8674, 0.3784, 0.6393], ["O", 0.2482, 0.3851, 0.899], ["O", 0.6694, 0.3229, 0.6189], ["La", 0.06, 0.737, 0.7532], ["La", 0.0946, 0.1414, 0.7156], ["O", 0.4643, 0.9988, 0.6714], ["O", 0.6184, 0.3867, 0.9091], ["Y", 0.8269, 0.5064, 0.6996], ["Y", 0.0097, 0.2782, 0.8794], ["O", 0.3521, 0.1484, 0.6194], ["O", 0.6947, 0.3274, 0.9624], ["N", 0.5162, 0.1902, 0.8499], ["N", 0.0307, 0.96, 0.9585], ["Y", 0.3954, 0.4754, 0.7626], ["O", 0.8309, 0.1677, 0.6215], ["N", 0.3582, 0.8326, 0.6096], ["N", 0.0379, 0.6133, 0.9608], ["N", 0.8877, 0.1248, 0.7297], ["Y", 0.1526, 0.841, 0.9375], ["Y", 0.2619, 0.7339, 0.8224], ["Y", 0.9282, 0.0712, 0.8161], ["O", 0.39, 0.3377, 0.7992], ["O", 0.82, 0.4969, 0.849], ["O", 0.6696, 0.8236, 0.6215], ["Y", 0.1978, 0.1681, 0.6445], ["La", 0.2686, 0.0784, 0.7884], ["N", 0.2145, 0.3903, 0.734], ["O", 0.0299, 0.9408, 0.7992], ["N", 0.8599, 0.6422, 0.6225]]}, "structure_after_r2scan": {"lattice_angstrom": [[9.567, 5.524, 0.0], [-9.567, 5.524, 0.0], [0.0, 0.0, 48.376]], "sites_fractional": [["Ga", 0.0144, 0.5006, 0.581], ["Ga", 0.1785, 0.8353, 0.5739], ["Ga", 0.0077, 0.9978, 0.5807], ["Ga", 0.1612, 0.3234, 0.5785], ["Ga", 0.3378, 0.6889, 0.5802], ["Ga", 0.3389, 0.1657, 0.581], ["Ga", 0.4936, 0.4983, 0.5808], ["Ga", 0.6714, 0.8297, 0.5806], ["Ga", 0.4866, 0.9778, 0.5813], ["Ga", 0.6663, 0.3297, 0.5805], ["Ga", 0.8413, 0.6574, 0.5834], ["Ga", 0.8314, 0.1648, 0.5818], ["N", 0.1685, 0.6665, 0.5638], ["N", 0.3396, 0.0045, 0.5652], ["N", 0.1723, 0.1627, 0.5661], ["N", 0.3281, 0.5049, 0.5687], ["N", 0.5129, 0.8319, 0.5646], ["N", 0.5009, 0.3353, 0.5675], ["N", 0.6712, 0.6617, 0.5688], ["N", 0.8383, 0.9992, 0.5685], ["N", 0.6589, 0.1555, 0.5688], ["N", 0.8387, 0.4927, 0.5674], ["N", 0.0038, 0.829, 0.5674], ["N", 0.9967, 0.3263, 0.5664], ["Ga", 0.1663, 0.665, 0.5247], ["Ga", 0.3357, 0.0024, 0.5253], ["Ga", 0.1676, 0.1658, 0.5263], ["Ga", 0.3327, 0.5016, 0.5273], ["Ga", 0.502, 0.8334, 0.5256], ["Ga", 0.5003, 0.3337, 0.5269], ["Ga", 0.6676, 0.6661, 0.5275], ["Ga", 0.8336, 0.0003, 0.5273], ["Ga", 0.6655, 0.1646, 0.5276], ["Ga", 0.8344, 0.4994, 0.5273], ["Ga", 0.9989, 0.8323, 0.5265], ["Ga", 0.9988, 0.3324, 0.5265], ["N", 0.0, 0.5, 0.5131], ["N", 0.1667, 0.8333, 0.5131], ["N", 0.0, 0.0, 0.5131], ["N", 0.1667, 0.3333, 0.5131], ["N", 0.3333, 0.6667, 0.5131], ["N", 0.3333, 0.1667, 0.5131], ["N", 0.5, 0.5, 0.5131], ["N", 0.6667, 0.8333, 0.5131], ["N", 0.5, 0.0, 0.5131], ["N", 0.6667, 0.3333, 0.5131], ["N", 0.8333, 0.6667, 0.5131], ["N", 0.8333, 0.1667, 0.5131], ["Ga", 0.0, 0.5, 0.4726], ["Ga", 0.1667, 0.8333, 0.4726], ["Ga", 0.0, 0.0, 0.4726], ["Ga", 0.1667, 0.3333, 0.4726], ["Ga", 0.3333, 0.6667, 0.4726], ["Ga", 0.3333, 0.1667, 0.4726], ["Ga", 0.5, 0.5, 0.4726], ["Ga", 0.6667, 0.8333, 0.4726], ["Ga", 0.5, 0.0, 0.4726], ["Ga", 0.6667, 0.3333, 0.4726], ["Ga", 0.8333, 0.6667, 0.4726], ["Ga", 0.8333, 0.1667, 0.4726], ["N", 0.1667, 0.6667, 0.4594], ["N", 0.3333, 1.0, 0.4594], ["N", 0.1667, 0.1667, 0.4594], ["N", 0.3333, 0.5, 0.4594], ["N", 0.5, 0.8333, 0.4594], ["N", 0.5, 0.3333, 0.4594], ["N", 0.6667, 0.6667, 0.4594], ["N", 0.8333, 1.0, 0.4594], ["N", 0.6667, 0.1667, 0.4594], ["N", 0.8333, 0.5, 0.4594], ["N", 0.0, 0.8333, 0.4594], ["N", 1.0, 0.3333, 0.4594], ["Ga", 0.1667, 0.6667, 0.4189], ["Ga", 0.3333, 1.0, 0.4189], ["Ga", 0.1667, 0.1667, 0.4189], ["Ga", 0.3333, 0.5, 0.4189], ["Ga", 0.5, 0.8333, 0.4189], ["Ga", 0.5, 0.3333, 0.4189], ["Ga", 0.6667, 0.6667, 0.4189], ["Ga", 0.8333, 1.0, 0.4189], ["Ga", 0.6667, 0.1667, 0.4189], ["Ga", 0.8333, 0.5, 0.4189], ["Ga", 0.0, 0.8333, 0.4189], ["Ga", 1.0, 0.3333, 0.4189], ["N", 0.0, 0.5, 0.4057], ["N", 0.1667, 0.8333, 0.4057], ["N", 0.0, 0.0, 0.4057], ["N", 0.1667, 0.3333, 0.4057], ["N", 0.3333, 0.6667, 0.4057], ["N", 0.3333, 0.1667, 0.4057], ["N", 0.5, 0.5, 0.4057], ["N", 0.6667, 0.8333, 0.4057], ["N", 0.5, 0.0, 0.4057], ["N", 0.6667, 0.3333, 0.4057], ["N", 0.8333, 0.6667, 0.4057], ["N", 0.8333, 0.1667, 0.4057], ["Ga", 0.0, 0.5, 0.3652], ["Ga", 0.1667, 0.8333, 0.3652], ["Ga", 0.0, 0.0, 0.3652], ["Ga", 0.1667, 0.3333, 0.3652], ["Ga", 0.3333, 0.6667, 0.3652], ["Ga", 0.3333, 0.1667, 0.3652], ["Ga", 0.5, 0.5, 0.3652], ["Ga", 0.6667, 0.8333, 0.3652], ["Ga", 0.5, 0.0, 0.3652], ["Ga", 0.6667, 0.3333, 0.3652], ["Ga", 0.8333, 0.6667, 0.3652], ["Ga", 0.8333, 0.1667, 0.3652], ["N", 0.1667, 0.6667, 0.352], ["N", 0.3333, 1.0, 0.352], ["N", 0.1667, 0.1667, 0.352], ["N", 0.3333, 0.5, 0.352], ["N", 0.5, 0.8333, 0.352], ["N", 0.5, 0.3333, 0.352], ["N", 0.6667, 0.6667, 0.352], ["N", 0.8333, 1.0, 0.352], ["N", 0.6667, 0.1667, 0.352], ["N", 0.8333, 0.5, 0.352], ["N", 0.0, 0.8333, 0.352], ["N", 1.0, 0.3333, 0.352], ["H", 0.3333, 1.0, 0.3309], ["H", 0.1667, 0.1667, 0.3309], ["H", 0.3333, 0.5, 0.3309], ["H", 0.5, 0.8333, 0.3309], ["H", 0.6667, 0.6667, 0.3309], ["H", 0.6667, 0.1667, 0.3309], ["H", 0.8333, 0.5, 0.3309], ["H", 0.0, 0.8333, 0.3309], ["H", 1.0, 0.3333, 0.3309], ["Ga", 0.0042, 0.52, 0.9965], ["Ga", 0.1622, 0.8288, 0.0042], ["Ga", 0.0053, 0.9966, 0.9959], ["Ga", 0.1555, 0.3323, 0.9976], ["Ga", 0.3387, 0.6683, 0.9991], ["Ga", 0.3311, 0.1726, 0.9989], ["Ga", 0.4993, 0.5019, 0.0062], ["Ga", 0.6656, 0.8436, 0.9982], ["Ga", 0.4838, 0.9948, 0.9971], ["Ga", 0.6719, 0.3344, 0.0002], ["Ga", 0.8255, 0.6667, 0.998], ["Ga", 0.8349, 0.1708, 0.0052], ["N", 0.1748, 0.6693, 0.0142], ["N", 0.3252, 0.0039, 0.0138], ["N", 0.1635, 0.1683, 0.0124], ["N", 0.3292, 0.497, 0.0131], ["N", 0.4993, 0.8377, 0.0129], ["N", 0.5035, 0.3355, 0.0132], ["N", 0.6637, 0.6742, 0.0131], ["N", 0.8393, 0.0037, 0.0122], ["N", 0.6602, 0.1608, 0.0126], ["N", 0.8321, 0.5049, 0.0128], ["N", 0.9934, 0.8275, 0.0133], ["N", 0.9952, 0.3447, 0.0132], ["Ga", 0.1677, 0.666, 0.054], ["Ga", 0.333, 0.0011, 0.0538], ["Ga", 0.1658, 0.1664, 0.0525], ["Ga", 0.3308, 0.4994, 0.0538], ["Ga", 0.4999, 0.8341, 0.0529], ["Ga", 0.5003, 0.332, 0.054], ["Ga", 0.6682, 0.6694, 0.0538], ["Ga", 0.8349, 0.9994, 0.0532], ["Ga", 0.6644, 0.165, 0.0535], ["Ga", 0.8343, 0.5013, 0.0529], ["Ga", 0.9984, 0.8328, 0.0535], ["Ga", 0.0008, 0.3366, 0.0535], ["N", 0.0, 0.5, 0.0669], ["N", 0.1667, 0.8333, 0.0669], ["N", 0.0, 0.0, 0.0669], ["N", 0.1667, 0.3333, 0.0669], ["N", 0.3333, 0.6667, 0.0669], ["N", 0.3333, 0.1667, 0.0669], ["N", 0.5, 0.5, 0.0669], ["N", 0.6667, 0.8333, 0.0669], ["N", 0.5, 0.0, 0.0669], ["N", 0.6667, 0.3333, 0.0669], ["N", 0.8333, 0.6667, 0.0669], ["N", 0.8333, 0.1667, 0.0669], ["Ga", 0.0, 0.5, 0.1074], ["Ga", 0.1667, 0.8333, 0.1074], ["Ga", 0.0, 0.0, 0.1074], ["Ga", 0.1667, 0.3333, 0.1074], ["Ga", 0.3333, 0.6667, 0.1074], ["Ga", 0.3333, 0.1667, 0.1074], ["Ga", 0.5, 0.5, 0.1074], ["Ga", 0.6667, 0.8333, 0.1074], ["Ga", 0.5, 0.0, 0.1074], ["Ga", 0.6667, 0.3333, 0.1074], ["Ga", 0.8333, 0.6667, 0.1074], ["Ga", 0.8333, 0.1667, 0.1074], ["N", 0.1667, 0.6667, 0.1206], ["N", 0.3333, 1.0, 0.1206], ["N", 0.1667, 0.1667, 0.1206], ["N", 0.3333, 0.5, 0.1206], ["N", 0.5, 0.8333, 0.1206], ["N", 0.5, 0.3333, 0.1206], ["N", 0.6667, 0.6667, 0.1206], ["N", 0.8333, 1.0, 0.1206], ["N", 0.6667, 0.1667, 0.1206], ["N", 0.8333, 0.5, 0.1206], ["N", 0.0, 0.8333, 0.1206], ["N", 1.0, 0.3333, 0.1206], ["Ga", 0.1667, 0.6667, 0.1611], ["Ga", 0.3333, 1.0, 0.1611], ["Ga", 0.1667, 0.1667, 0.1611], ["Ga", 0.3333, 0.5, 0.1611], ["Ga", 0.5, 0.8333, 0.1611], ["Ga", 0.5, 0.3333, 0.1611], ["Ga", 0.6667, 0.6667, 0.1611], ["Ga", 0.8333, 1.0, 0.1611], ["Ga", 0.6667, 0.1667, 0.1611], ["Ga", 0.8333, 0.5, 0.1611], ["Ga", 0.0, 0.8333, 0.1611], ["Ga", 1.0, 0.3333, 0.1611], ["N", 0.0, 0.5, 0.1743], ["N", 0.1667, 0.8333, 0.1743], ["N", 0.0, 0.0, 0.1743], ["N", 0.1667, 0.3333, 0.1743], ["N", 0.3333, 0.6667, 0.1743], ["N", 0.3333, 0.1667, 0.1743], ["N", 0.5, 0.5, 0.1743], ["N", 0.6667, 0.8333, 0.1743], ["N", 0.5, 0.0, 0.1743], ["N", 0.6667, 0.3333, 0.1743], ["N", 0.8333, 0.6667, 0.1743], ["N", 0.8333, 0.1667, 0.1743], ["Ga", 0.0, 0.5, 0.2147], ["Ga", 0.1667, 0.8333, 0.2147], ["Ga", 0.0, 0.0, 0.2147], ["Ga", 0.1667, 0.3333, 0.2147], ["Ga", 0.3333, 0.6667, 0.2147], ["Ga", 0.3333, 0.1667, 0.2147], ["Ga", 0.5, 0.5, 0.2147], ["Ga", 0.6667, 0.8333, 0.2147], ["Ga", 0.5, 0.0, 0.2147], ["Ga", 0.6667, 0.3333, 0.2147], ["Ga", 0.8333, 0.6667, 0.2147], ["Ga", 0.8333, 0.1667, 0.2147], ["N", 0.1667, 0.6667, 0.228], ["N", 0.3333, 1.0, 0.228], ["N", 0.1667, 0.1667, 0.228], ["N", 0.3333, 0.5, 0.228], ["N", 0.5, 0.8333, 0.228], ["N", 0.5, 0.3333, 0.228], ["N", 0.6667, 0.6667, 0.228], ["N", 0.8333, 1.0, 0.228], ["N", 0.6667, 0.1667, 0.228], ["N", 0.8333, 0.5, 0.228], ["N", 0.0, 0.8333, 0.228], ["N", 1.0, 0.3333, 0.228], ["H", 0.3333, 1.0, 0.2491], ["H", 0.1667, 0.1667, 0.2491], ["H", 0.3333, 0.5, 0.2491], ["H", 0.5, 0.8333, 0.2491], ["H", 0.6667, 0.6667, 0.2491], ["H", 0.6667, 0.1667, 0.2491], ["H", 0.8333, 0.5, 0.2491], ["H", 0.0, 0.8333, 0.2491], ["H", 1.0, 0.3333, 0.2491], ["Y", 0.71, 0.4602, 0.7629], ["Y", 0.8197, 0.8383, 0.9355], ["O", 0.0342, 0.6425, 0.8012], ["Y", 0.2633, 0.4965, 0.6342], ["O", 0.3493, 0.6182, 0.8021], ["O", 0.0178, 0.9947, 0.6185], ["O", 0.6914, 0.9633, 0.8063], ["O", 0.7674, 0.6487, 0.9611], ["N", 0.2526, 0.7805, 0.7281], ["O", 0.6746, 0.8758, 0.9607], ["Y", 0.6929, 0.2838, 0.8787], ["Y", 0.8554, 0.0099, 0.6417], ["O", 0.1971, 0.026, 0.7402], ["N", 0.0093, 0.581, 0.675], ["Y", 0.0436, 0.6295, 0.8802], ["O", 0.6089, 0.7597, 0.9055], ["La", 0.4486, 0.8587, 0.7582], ["La", 0.0839, 0.7285, 0.6377], ["O", 0.3633, 0.1979, 0.6815], ["N", 0.1044, 0.4972, 0.8499], ["O", 0.5618, 0.0654, 0.9031], ["O", 0.2419, 0.364, 0.6709], ["La", 0.5995, 0.7284, 0.8055], ["O", 0.1567, 0.294, 0.6159], ["Y", 0.6673, 0.6333, 0.6386], ["Y", 0.4251, 0.4064, 0.6969], ["N", 0.25, 0.7627, 0.9069], ["O", 0.0867, 0.1714, 0.8492], ["N", 0.076, 0.5261, 0.6183], ["Y", 0.7042, 0.1144, 0.7019], ["N", 0.902, 0.4727, 0.7417], ["O", 0.9436, 0.7305, 0.9103], ["Y", 0.3423, 0.0034, 0.7094], ["N", 0.8053, 0.1862, 0.8527], ["O", 0.4966, 0.5242, 0.8495], ["Y", 0.4987, 0.8535, 0.6486], ["O", 0.005, 0.288, 0.7981], ["N", 0.3555, 0.9366, 0.795], ["Y", 0.983, 0.3268, 0.7536], ["O", 0.8434, 0.8724, 0.8459], ["La", 0.6866, 0.9397, 0.8716], ["O", 0.8392, 0.6855, 0.7322], ["Y", 0.5727, 0.0816, 0.819], ["O", 0.9254, 0.4207, 0.9036], ["Y", 0.824, 0.5164, 0.937], ["Y", 0.9214, 0.7361, 0.8228], ["La", 0.1597, 0.1791, 0.9355], ["O", 0.6923, 0.9326, 0.6768], ["O", 0.6356, 0.5739, 0.683], ["Y", 0.5087, 0.1819, 0.9392], ["O", 0.9249, 0.0403, 0.9002], ["O", 0.3656, 0.6604, 0.6671], ["La", 0.7092, 0.7762, 0.7182], ["O", 0.5293, 0.0525, 0.7304], ["O", 0.3616, 0.6607, 0.9614], ["Y", 0.4835, 0.8453, 0.9357], ["O", 0.4691, 0.5067, 0.6192], ["O", 0.117, 0.8218, 0.8523], ["N", 0.5549, 0.7094, 0.7547], ["N", 0.7217, 0.2959, 0.6775], ["Y", 0.5182, 0.1966, 0.6509], ["La", 0.1633, 0.5195, 0.9351], ["Y", 0.9175, 0.4109, 0.8211], ["O", 0.7215, 0.6002, 0.7988], ["Y", 0.0448, 0.9789, 0.8733], ["O", 0.684, 0.3112, 0.7972], ["O", 0.0164, 0.0488, 0.6727], ["Y", 0.3612, 0.9679, 0.8783], ["O", 0.3565, 0.2153, 0.9614], ["La", 0.4918, 0.5118, 0.8965], ["O", 0.2224, 0.0277, 0.9031], ["La", 0.1906, 0.5759, 0.7012], ["O", 0.4601, 0.8833, 0.8483], ["La", 0.2542, 0.4128, 0.8328], ["N", 0.4244, 0.9758, 0.9602], ["O", 0.517, 0.4133, 0.7386], ["Y", 0.5807, 0.3967, 0.8271], ["N", 0.1165, 0.3276, 0.9606], ["Y", 0.8635, 0.3799, 0.6394], ["O", 0.2416, 0.3866, 0.899], ["O", 0.6666, 0.3227, 0.6185], ["La", 0.0533, 0.7364, 0.7533], ["La", 0.0885, 0.1479, 0.7146], ["O", 0.4566, 0.9979, 0.6708], ["O", 0.6144, 0.3895, 0.9096], ["Y", 0.8208, 0.5064, 0.6993], ["Y", 0.0019, 0.2834, 0.8793], ["O", 0.3491, 0.1471, 0.619], ["O", 0.6906, 0.3261, 0.9625], ["N", 0.5092, 0.1934, 0.8498], ["N", 0.0232, 0.9592, 0.9584], ["Y", 0.3857, 0.4785, 0.7627], ["O", 0.8312, 0.1714, 0.6211], ["N", 0.3612, 0.8295, 0.6097], ["N", 0.0344, 0.6151, 0.9615], ["N", 0.8831, 0.1326, 0.7287], ["Y", 0.1441, 0.8404, 0.9367], ["Y", 0.2533, 0.7395, 0.8223], ["Y", 0.9204, 0.0737, 0.8156], ["O", 0.3815, 0.341, 0.7988], ["O", 0.811, 0.4988, 0.849], ["O", 0.6685, 0.8274, 0.6209], ["Y", 0.1951, 0.1677, 0.6441], ["La", 0.2596, 0.0814, 0.7872], ["N", 0.2065, 0.3963, 0.7339], ["O", 0.0217, 0.943, 0.7991], ["N", 0.8556, 0.647, 0.6223]]}, "definitions": "The barrier for holes is the channel's valence edge less the insulator's, and that for electrons is the insulator's conduction edge less the channel's. By our own rule, the glass's valence edge passes over one filled level for every 20 anions, which in oxides usually puts it 0.2 to 0.7 eV under the highest, and with nitrogen can put it further. Its conduction edge passes over up to as many empty levels that are spread over fewer than ten atoms.", "run_times": ["r²SCAN and HSE06 on the channel's crystal (4 atoms): 11 s on 16 vCPUs (Intel Xeon).", "melt, quench and vibrations of the glass with PET-MAD, 6 runs (99 atoms): 1,028 to 2,848 s each on 4 vCPUs (AMD EPYC, Intel Xeon).", "r²SCAN relaxation of the glass in the DFT code, 6 runs (99 atoms): 327 to 787 s each on 16 vCPUs (AMD EPYC, Intel Xeon).", "levels of the glass in the DFT code, once with HSE06 and twice with dielectric-dependent PBE0, 6 runs (99 atoms): 274 to 554 s each on 16 vCPUs (AMD EPYC, Intel Xeon).", "melt and quench of the insulator on the channel with PET-MAD, 10 runs (275 atoms): 1,090 to 7,419 s each on 16 vCPUs (AMD EPYC).", "r²SCAN relaxation of the stack in the DFT code, 10 runs (365 atoms): 474 to 1,886 s each on 16 vCPUs (AMD EPYC, Intel Xeon)."]}